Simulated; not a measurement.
{"formula": "Fe2RhO6", "space_group": "P4_2/mnm", "property": "electric field gradients and quadrupole couplings", "method": {"name": "r²SCAN+U (U = 2.5 eV on Fe)", "program": "dft", "known_error": "In our tests on 74 crystals, none a known magnet or with a U, 83 quadrupole couplings lay typically 10% from the measured ones, but small ones can be far off, and in four salts with nearly degenerate d orbitals Fe's Mössbauer splittings were mostly 1.6 to 3 times too large."}, "notes": ["The gradients are for atoms at rest. Vzz is the tensor's principal value of largest size. A coupling is the size of eQVzz/h, for the isotope's tabulated quadrupole moment Q (Stone, IAEA, INDC(NDS)-0833, 2021). A site's number counts its element's sites in the structure's order.", "The gradients are those of the magnetic state, whose order, uneven filling of the orbitals or slight distortion can give a site a gradient or an asymmetry that the structure's symmetry forbids. Where it makes a site's atoms differ, the largest is given. An NQR line leaves out the hyperfine field of that order, which would split it.", "The remaining notes are on the crystal's structure and ground state.", "r²SCAN+U can choose the wrong magnetic order, or give one to a crystal that really has none."], "caution": "Some of these results are doubtful; see the notes after them.", "structure": {"cell": {"a": 4.478, "c": 9.114}, "sites": [["Fe", "4e", 0, 0, 0.3342], ["Rh", "2a", 0, 0, 0], ["O", "4f", 0.2998, 0.2998, 0], ["O", "8j", 0.3041, 0.3041, 0.3328]], "relaxed_in": "r²SCAN+U (U = 2.5 eV on Fe)", "starting_structure": "a calculated one from the Alexandria database"}, "values": {"sites": {"Fe": {"Vzz_1e21_V_per_m2": 2.31, "asymmetry": 0.88}, "Rh": {"Vzz_1e21_V_per_m2": -5.97, "asymmetry": 0.29}, "O1": {"Vzz_1e21_V_per_m2": -7.2, "asymmetry": 0.67, "Vzz_axis": "at right angles to c", "isotope": "17O", "quadrupole_coupling_size_MHz": 4.46, "highest_NQR_line_MHz": 1.25}, "O2": {"Vzz_1e21_V_per_m2": -10.5, "asymmetry": 0.41, "Vzz_axis": "at right angles to c", "isotope": "17O", "quadrupole_coupling_size_MHz": 6.48, "highest_NQR_line_MHz": 1.88}}}, "ground_state": {"method": "r²SCAN+U", "program": "dft", "energy_above_hull_meV_per_atom": 108, "magnetic_order": "ferrimagnetic"}, "notes_on_the_results": {"notes": ["By Löwdin's projections, O1's p orbital along the axis of Vzz holds 1.74 electrons, and the two across it 1.60 each on average; O2's p orbital along the axis of Vzz holds 1.80 electrons, and the two across it 1.58 each on average. These counts move charge from anions to cations, so they compare only between sites with like neighbours, and to about 0.03 electron. In our tests such counts followed large changes of a gradient, but not always those of about 10%.", "At Fe and Rh, a coarser mesh of k-points may change the gradient by up to a quarter, or by 0.04 × 10²¹ V/m² where it is small.", "Where the asymmetry is near 1, Vzz's sign and axis say little.", "The remaining notes are on the crystal's structure and ground state.", "The electrons with a U may settle in several states, and this is the lowest that a search found in this cell.", "The crystal comes out as a metal with its U, which suits insulators: a U favours moments, and an order of charges or orbitals that would open a gap can be missed.", "The ground state leaves out spin–orbit coupling, which is strong on Rh, and can change or remove the moments, and with them the order and any gap."]}, "run_times": {"this_property": ["r²SCAN+U single point with electric field gradients, 2 runs (18 atoms, spin-polarised): 26 s (486 k-points) and 46 s (980 k-points) on 16 vCPUs (AMD EPYC).", "r²SCAN+U single point (18 atoms, 512 k-points, spin-polarised): 41 s on 16 vCPUs (AMD EPYC).", "Together these used 30 vCPU-minutes."]}}